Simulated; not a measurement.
{"formula": "CaMgPtGa", "space_group": "Cmc2_1", "property": "Bader charges", "method": {"name": "r²SCAN, with Bader's analysis of the density", "program": "our DFT code", "known_error": "In our tests on over 100 crystals, our DFT code's and VASP's mean charges of an element differed by 0.01 e in the median, and by about 0.3 e at most, in perchlorates, where our DFT code's match a calculation with all the electrons."}, "notes": ["A Bader charge is not an oxidation state: in a salt it's usually smaller, and in an alloy it also counts how the atoms share the space.", "Our own script averages the atoms' charges, and gives any maximum of the density on a bond between two like atoms of a non-metal or metalloid to those atoms.", "Electrons between the atoms, as in an electride, count as an atom's unless the density has a maximum there.", "The values leave out spin–orbit coupling."], "values": {"mean_charges_e": {"Ca": 1.36, "Mg": 1.42, "Pt": -2.32, "Ga": -0.46}, "mean_basin_volumes_Å3": {"Ca": 14.5, "Mg": 8.1, "Pt": 34.5, "Ga": 25.3}}, "structure": {"cell": {"a": 4.285, "b": 10.18, "c": 7.557}, "sites": [["Ca", "4a", 0, 0.0645, 0], ["Mg", "4a", 0, 0.3477, 0.1795], ["Pt", "4a", 0, 0.2182, 0.4844], ["Ga", "4a", 0, 0.3403, 0.7917]], "relaxed_in": "r²SCAN", "starting_structure": "a calculated one from the Open Quantum Materials Database"}, "ground_state": {"method": "r²SCAN", "program": "our DFT code", "energy_above_hull_meV_per_atom": 15, "magnetic_order": "none"}, "run_times": {"this_property": ["Our DFT code, r²SCAN single point with Bader charges (8 atoms, 540 k-points): 43 s on 4 vCPUs (AMD EPYC)."]}}